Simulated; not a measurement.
{"formula": "Cs2Cu2Sb2Se5", "space_group": "P-1", "property": "band gap under pressure", "method": {"name": "r²SCAN+rVV10, from cells of slightly less and more volume with the shape and atoms relaxed, at 0 K", "program": "dft", "known_error": "In our tests of r²SCAN on nine mostly stiff crystals without moments, the gap's dE/d ln V was on average 1.0 eV from the measured one and its dE/dP 7 meV per GPa, though a soft crystal's error per GPa can be many times that."}, "notes": ["The slopes leave out spin–orbit coupling, which can change them.", "The remaining notes are on the crystal's structure and ground state.", "r²SCAN+rVV10 puts Cu's and Ag's filled d levels too high, so such a compound's gap is typically 0.6 to 1.1 eV too narrow, and can close."], "caution": "Some of these results are doubtful; see the notes after them.", "values": {"gap_slope_with_pressure_meV_per_GPa": -39.2, "gap_slope_with_log_volume_eV": 0.85, "least_direct_gap_slope_with_log_volume_eV": 0.92, "hydrostatic_bulk_modulus_GPa": 21.6}, "structure": {"cell": {"a": 7.589, "b": 8.762, "c": 10.285, "alpha": 91.85, "beta": 92.28, "gamma": 103.56}, "sites": [["Cs", "2i", 0.2354, 0.4467, 0.386], ["Cs", "2i", 0.2366, 0.302, 0.9041], ["Cu", "2i", 0.0947, 0.9913, 0.6094], ["Cu", "2i", 0.3734, 0.8691, 0.5719], ["Sb", "2i", 0.3006, 0.856, 0.8813], ["Sb", "2i", 0.3187, 0.9215, 0.2617], ["Se", "2i", 0.0161, 0.1154, 0.1862], ["Se", "2i", 0.0718, 0.8001, 0.4221], ["Se", "2i", 0.2434, 0.6793, 0.0872], ["Se", "2i", 0.3498, 0.6538, 0.7149], ["Se", "2i", 0.4155, 0.16, 0.6092]], "relaxed_in": "r²SCAN+rVV10", "starting_structure": "a measured one from the Crystallography Open Database"}, "ground_state": {"method": "r²SCAN+rVV10", "program": "dft", "energy_above_hull_meV_per_atom": 6, "band_gap_eV": 0.95, "band_gap_with_spin_orbit_eV": 0.93, "magnetic_order": "none"}, "notes_on_the_results": {"notes": ["With 2% less and more volume (steps of 0.02 in ln V), and the shape and atoms relaxed, the pressure changes by +0.45 and −0.41 GPa, which is a bulk modulus of 21.6 GPa. Each 1% of volume changes a by 0.31%, b by 0.42% and c by 0.20%, and the angles too.", "The r²SCAN+rVV10 gap changes by −17 meV when squeezed and by +17 meV when stretched, so dE/d ln V is 0.85 eV and dE/dP is −39.2 meV per GPa.", "The least direct gap changes by −19 meV when squeezed and by +18 meV when stretched, so its dE/d ln V is 0.92 eV and its dE/dP is −42.7 meV per GPa.", "A slope of under 1 eV in the volume is within the method's error, so even its sign is unsure."]}, "run_times": {"this_property": ["r²SCAN+rVV10 relaxation in a fixed cell, 11 runs (22 atoms, 72 k-points): from 22 s (1 step) to 4.9 min (6 steps) on 16 vCPUs, summing to 24 min.", "r²SCAN+rVV10 single point with band energies, 3 runs (22 atoms): from 50 s (36 k-points, bands at 40 k-points) to 67 s (45 k-points, bands at 67 k-points) on 16 vCPUs (Intel Xeon), summing to 3.0 min.", "Together these used 7.3 vCPU-hours."]}}